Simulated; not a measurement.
{"formula": "SrCa2Rh6P6", "space_group": "Immm", "property": "relaxed structure and formation energy", "method": {"name": "r²SCAN", "program": "dft", "known_error": "On compounds other than oxides and halides in our tests, it missed measured formation enthalpies by 0.06 eV per atom and volumes by 1.6% on average. Its competing phases and elements may have used any of our builds. Put on one zero, their energies agreed within 0.13 meV per atom in nine of ten, but about one magnetic run in fifty ended in another state."}, "notes": ["A learned potential took the relaxation's first steps, and DFT finished it. No distortion of lower symmetry was looked for, except any that an order of spins or orbitals brings, so the crystal may be unstable against one.", "The hull is built from a list of measured and predicted phases of these elements, in the same method. Most of those were relaxed by a learned potential and then loosely by DFT, which in a few left the potential's cell as it was.", "In our tests the cohesive energies of 22 transition metals missed by 0.4 eV per atom on average, and a compound carries its elements' errors in proportion.", "The states at the Fermi level are averaged over about 0.1 eV.", "A label such as Rh1 counts that element's sites, in the structure's order.", "The formation energy is relative to fcc Sr (ferromagnetic in r²SCAN, unlike the real metal; the moments lower that metal by about 8 meV per Sr atom), fcc Ca, fcc Rh and black P (measured enthalpies usually start from red P or else from white P, which lies higher).", "Our list of phases has no other structure of this formula, so none was compared."], "structure": {"cell": {"a": 3.952, "b": 10.735, "c": 11.944}, "sites": [["Sr", "2a", 0, 0, 0], ["Ca", "4i", 0, 0, 0.3185], ["Rh", "4h", 0, 0.2217, 0.5], ["Rh", "8l", 0, 0.2606, 0.1673], ["P", "4g", 0, 0.3968, 0], ["P", "8l", 0, 0.355, 0.3414]], "relaxed_in": "r²SCAN", "before_relaxation": {"source": "a calculated one, made by putting other elements into a structure from the Materials Project or the Crystallography Open Database and relaxing it with the learned potential PET-OMat", "space_group": "Immm", "cell": {"a": 3.981, "b": 10.764, "c": 11.978}, "sites": [["Sr", "2a", 0, 0, 0], ["Ca", "4i", 0, 0, 0.3194], ["Rh", "4h", 0, 0.2256, 0.5], ["Rh", "8l", 0, 0.26, 0.1663], ["P", "4g", 0, 0.3931, 0], ["P", "8l", 0, 0.3583, 0.3402]]}}, "values": {"formation_energy_eV_per_atom": -1.03, "energy_above_hull_meV_per_atom": 72, "cohesive_energy_eV_per_atom": 4.96, "band_gap_eV": 0.0, "states_at_fermi_level_per_eV_per_atom": 0.56, "unenhanced_sommerfeld_coefficient_mJ_per_K2_per_mol_of_atoms": 1.32, "density_g_per_cm3": 6.36, "volume_Å3_per_atom": 16.89, "magnetic_order": "none", "dimensions_of_bonding": 3, "is_polar": false, "nearest_neighbours_Å": {"P–P": 2.22, "Rh–P": 2.31, "Ca–P": 3.14, "Sr–P": 3.15}, "neighbours": {"Sr": "8 P at 3.15 Å [SrP₈ cube]", "Ca": "8 P (4 at 3.14 and 4 at 3.16 Å)", "Rh1": "4 P (2 at 2.35 and 2 at 2.37 Å) and 4 Rh at 2.82 Å [RhP₄ tetrahedron, angles 106 to 114°]", "Rh2": "4 P (1 at 2.31, 2 at 2.34 and 1 at 2.48 Å) and 4 Rh (2 at 2.80 and 2 at 2.82 Å) [RhP₄ tetrahedron, angles 106 to 118°]", "P1": "1 P at 2.22 Å, 4 Rh (2 at 2.35 and 2 at 2.48 Å) and 4 Ca at 3.14 Å", "P2": "4 Rh (1 at 2.31, 2 at 2.34 and 1 at 2.37 Å), 2 Sr at 3.15 Å and 2 Ca at 3.16 Å"}, "shortest_distances_of_other_pairs_Å": {"Ca–Rh": 3.22, "Sr–Rh": 3.44, "Sr–Ca": 3.8, "Sr–Sr": 3.95, "Ca–Ca": 3.95}, "lowest_mixture_of_other_formulas": [{"formula": "CaRh2P2", "space_group": "P3_221", "share_of_atoms": 0.667, "formation_energy_eV_per_atom": -1.1, "structure_is_by_analogy": true}, {"formula": "SrRh2P2", "space_group": "P3_221", "share_of_atoms": 0.333, "formation_energy_eV_per_atom": -1.105, "structure_is_by_analogy": true}], "energy_above_that_mixture_meV_per_atom": 72}, "notes_on_the_results": {"notes": ["Through its 8 P, Sr shares faces with 2 Sr and 2 Ca, edges with 4 Ca and 8 Rh, and corners with 16 Rh. Through its 8 P, Ca shares faces with 1 Sr and 3 Ca, edges with 2 Sr, 2 Ca and 8 Rh, and corners with 16 Rh. Through its 4 P, Rh1 shares edges with 2 Sr, 2 Ca and 4 Rh, and corners with 8 Ca and 4 Rh (Rh–P–Rh 114 to 117°). Through its 4 P, Rh2 shares edges with 1 Sr, 3 Ca and 4 Rh, and corners with 4 Sr, 4 Ca and 4 Rh (Rh–P–Rh 108 to 117°).", "No lower state came from starting with parallel or opposed spins."]}, "run_times": {"relaxation_and_ground_state": ["The learned potential PET-MAD, first guess at the structure, which DFT may not use (15 atoms): 11 s on 4 vCPUs (AMD EPYC).", "r²SCAN single point, 3 runs (15 atoms): from 12 s (135 k-points, light settings) to 16 s (40 k-points, spin-polarised) on 4 vCPUs (AMD EPYC), summing to 42 s.", "r²SCAN single point, 9 runs: from 8 s to 20 s (both of those: 15 atoms, 135 k-points, spin-polarised, light settings) on 16 vCPUs (AMD EPYC), summing to 1.9 min.", "r²SCAN relaxation (15 atoms, 160 k-points, 7 steps): 15 s on 16 vCPUs (AMD EPYC).", "r²SCAN single point with band energies (15 atoms, 192 k-points, bands at 166 k-points): 16 s on 16 vCPUs (AMD EPYC).", "Together these used 42 vCPU-minutes."]}}